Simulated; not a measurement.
{"formula": "LiTl2HgBr5", "space_group": "Cmc2_1", "property": "Bader charges", "method": {"name": "r²SCAN+rVV10, with Bader's analysis of the density", "program": "our DFT code", "known_error": "In our tests on over 100 crystals, our DFT code's and VASP's mean charges of an element differed by 0.01 e in the median, and by about 0.3 e at most, in perchlorates, where our DFT code's match a calculation with all the electrons."}, "notes": ["Sites are numbered by element in the order of the structure's list, and are given only where an element's atoms differ by 0.05 e or more.", "A Bader charge is not an oxidation state: in a salt it's usually smaller, and in an alloy it also counts how the atoms share the space.", "Our own script averages the atoms' charges, and gives any maximum of the density on a bond between two like atoms of a non-metal or metalloid to those atoms.", "The values leave out spin–orbit coupling.", "The remaining notes are on the crystal's structure and ground state.", "Without spin–orbit coupling, the gap in r²SCAN+rVV10 of a halide of Tl or Pb is typically about 10% too narrow."], "values": {"mean_charges_e": {"Li": 0.89, "Tl": 0.69, "Hg": 0.77, "Br": -0.61}, "charges_of_unlike_sites_e": {"Br1": -0.72, "Br2": -0.53, "Br3": -0.6, "Br4": -0.52, "Br5": -0.68}, "mean_basin_volumes_Å3": {"Li": 3.8, "Tl": 30.6, "Hg": 21.5, "Br": 36.2}}, "structure": {"cell": {"a": 4.305, "b": 18.626, "c": 13.347}, "sites": [["Li", "4a", 0, 0.0591, 0], ["Tl", "4a", 0, 0.3716, 0.1266], ["Tl", "4a", 0, 0.39, 0.7488], ["Hg", "4a", 0, 0.2932, 0.4185], ["Br", "4a", 0, 0.0042, 0.6607], ["Br", "4a", 0, 0.1486, 0.4342], ["Br", "4a", 0, 0.1901, 0.0665], ["Br", "4a", 0, 0.2118, 0.7776], ["Br", "4a", 0, 0.4427, 0.4021]], "relaxed_in": "r²SCAN+rVV10", "starting_structure": "a calculated one from the Alexandria database"}, "ground_state": {"method": "r²SCAN+rVV10", "program": "our DFT code", "energy_above_hull_meV_per_atom": 23, "magnetic_order": "none"}, "run_times": {"this_property": ["Our DFT code, r²SCAN+rVV10 single point with Bader charges (18 atoms, 80 k-points): 21 s on 16 vCPUs (Intel Xeon)."]}}